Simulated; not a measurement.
{"formula": "AgIn(SO4)2", "space_group": "C2/m", "property": "lattice thermal conductivity", "of": {"temperature_K": 600}, "method": {"name": "the phonons' Boltzmann equation with three-phonon, four-phonon and isotope scattering, and wave-like tunnelling between branches, on forces from r²SCAN", "program": "The DFT code, phono3py 4.13 and FourPhonon 1.3, with our own scripts for the force constants", "known_error": "In our tests near 300 K, some in PBEsol, crystals that were too anharmonic for this method or had imaginary modes came out at 0.3 to 4 times the measured value."}, "notes": ["The crystal is taken as perfectly ordered, and any mixing of its elements on one kind of site, as in a solid solution, would usually lower the conductivity, and greatly if their masses differ widely.", "An element's sites are numbered in the order in which the structure lists them.", "Wavevectors q are in the reciprocal axes of the conventional cell.", "The remaining notes are on the crystal's structure and ground state.", "r²SCAN puts Cu's and Ag's filled d levels too high, so such a compound's gap is typically 0.8 to 1.5 eV too narrow, and can close."], "caution": "Some of these results are doubtful; see the notes after them.", "structure": {"cell": {"a": 8.226, "b": 5.336, "c": 7.407, "beta": 89.82}, "sites": [["Ag", "2a", 0, 0, 0], ["In", "2c", 0, 0, 0.5], ["S", "4i", 0.359, 0, 0.2761], ["O", "4i", 0.2519, 0, 0.4375], ["O", "4i", 0.2747, 0, 0.1057], ["O", "8j", 0.0336, 0.2733, 0.711]], "relaxed_in": "r²SCAN", "starting_structure": "a calculated one, made by putting other elements into a structure from the Materials Project or the Crystallography Open Database and relaxing it with the learned potential PET-OMat"}, "values": {"conductivity_W_per_m_K": null}, "ground_state": {"method": "r²SCAN", "program": "dft", "energy_above_hull_meV_per_atom": 4, "magnetic_order": "none"}, "notes_on_the_results": {"notes": ["The conductivity isn't settled, since the calculation gives its phonons a mean width of 28.5% of their frequencies, counting none as over 100%, which is too wide for the method, whose limit is 8%. That width may be the method's error, since the crystal has stiff bonds, with phonons up to 1281 cm⁻¹, and where such bonds swing, as in a molecular ion, this method can overstate four-phonon scattering. Without four-phonon scattering, whose calculated rates are unsure once they are so high, the mean width would be 7.8%. The fitted force constants give no imaginary phonon.", "The solution itself came to 0.83 W/(m K), as a mean over directions. That and the figures below may be far off, and count as no values. In our tests, crystals that were too anharmonic mostly came out at 0.4 to 0.9 times their measured conductivities, but CuI at 4 times. The force constants were fitted to the forces in 118 randomly displaced supercells, with Born charges found by perturbation theory with r²SCAN.", "By direction, the solution came to 0.82 W/(m K) along a, 0.94 along b and 0.75 along c, and its principal values are 0.66, 0.91 and 0.94. The lowest lies 37° from c.", "The heat capacity is 2.64 MJ/(m³ K). In displacements as large as classical thermal motion's, the cubic forces are 19% of the harmonic ones. The strongest bonds set that figure, which says little of a loosely held atom. Over all the modes, most of which carry little heat, the phonons' widths are on average 28.5% of their frequencies, and would be 7.8% without four-phonon scattering. Four-phonon collisions make 52% of the scattering of those that carry the heat.", "Half of the heat is carried by phonons below 146 cm⁻¹, and nine tenths below 1032, in a spectrum that reaches 1281 and whose widest gap runs from 670 to 978. Half is carried by free paths of over 0.29 nm, in modes that hold 7.1% of the heat capacity. Half is carried by phonons that are faster than 1.8 km/s, and half by those that live longer than 0.18 ps. These medians follow whichever modes still carry the heat, so more scattering can raise them.", "By frequency, in steps of 200 cm⁻¹ from zero, the shares of the heat are 62, 20, 5, 2, 0 and 10%, with 1% above 1200. By branch, counted from the lowest at each wavevector, the first 6 carry 15, 8, 8, 7, 4 and 2%, and the other 30 together 57%.", "These are the 8 modes with the largest shares of the heat on this mesh of 630 wavevectors, each with its number of equivalent wavevectors, its frequency, speed and lifetime, and their joint share: branch 1 at q = (0, 1/9, 0), ×2, 16 cm⁻¹, 2.3 km/s, 8.0 ps, 3.5%; branch 3 at q = (1/5, 0, 0), ×2, 34 cm⁻¹, 4.3 km/s, 1.4 ps, 2.8%; branch 1 at q = (1/5, 1/9, 0), ×4, 21 cm⁻¹, 2.1 km/s, 2.6 ps, 1.9%; branch 1 at q = (0, 1/9, 1/7), ×4, 19 cm⁻¹, 2.1 km/s, 2.3 ps, 1.6%; branch 1 at q = (1/5, 0, 0), ×2, 13 cm⁻¹, 1.9 km/s, 4.3 ps, 1.6%; branch 1 at q = (1/5, 1/9, −1/7), ×4, 24 cm⁻¹, 1.9 km/s, 2.1 ps, 1.1%; branch 1 at q = (1/5, 0, −1/7), ×2, 20 cm⁻¹, 2.5 km/s, 1.9 ps, 0.9%; branch 1 at q = (0, 0, 1/7), ×2, 9 cm⁻¹, 1.8 km/s, 3.5 ps, 0.9%. The modes nearest Γ also stand for the longer waves that the mesh misses, so their shares, and those of the lowest frequencies, depend on the mesh. The four-phonon rates are sampled at random, so the lifetime and share of a mode that is scattered mostly that way can be far off.", "It would be 54% higher without four-phonon scattering, the same with one isotope of each element, and the same by relaxation times. Tunnelling between modes gives 80% of it, or 0.67 W/(m K), which is left out of the shares of the heat above. In grains of 100 nm, whose walls scatter every phonon, it is 0.83 W/(m K), or 100% as much. That includes 0.67 W/(m K) of tunnelling, which was calculated again with the walls' scattering added to the modes' widths. Of the heat in those grains, tunnelling aside, half is carried below 149 cm⁻¹ and nine tenths below 1036, and the lowest three branches carry 29%. With tunnelling, the conductivity within such a grain is 0.81 W/(m K) along a, 0.93 along b and 0.75 along c. Tunnelling isn't calculated again for the mean values without four-phonon scattering and with one isotope of each element, but is held at 0.67 W/(m K).", "By the fitted force constants, the lowest optical mode at Γ is 34 cm⁻¹, moving the atoms mostly along b, with 64% of its kinetic energy on Ag and 24% on O (12% on O2); and the lowest mode of the waves that double the cell, at q = (0, 0, 1/2), is 19 cm⁻¹, moving the atoms mostly along b, with 73% of its kinetic energy on Ag and 27% on O (20% on O3). Under 40 cm⁻¹ the fit can be off by tens of cm⁻¹, and can hide a weak instability. A mode can be low because its atoms are heavy, so these shares needn't show which atom is held most loosely.", "At 600 K its phonons are strongly damped. Heat then also shifts their frequencies, which is left out, and can change the value by a third or more. The widths and the four-phonon share may be too high, and the conductivity too low, since the crystal has stiff bonds, with phonons up to 1281 cm⁻¹, and where such bonds swing, as in a molecular ion, this method can overstate four-phonon scattering.", "In its harmonic spectrum, by frozen waves, a mode at Γ or on the zone's boundary is too soft, beside the calculation's noise, to be sure of its frequency or that it's real."]}, "run_times": {"this_property": ["Drawing of randomly displaced supercells: 2 s on 4 vCPUs (AMD EPYC).", "r²SCAN single point, 72 runs: from 11 s (36 atoms, 6 k-points) to 28 s (48 atoms, 2×2×2 k-mesh) on 4 vCPUs (AMD EPYC), summing to 24 min.", "r²SCAN single point, 50 runs: from 5 s (60 atoms, 6 k-points) to 12 s (60 atoms, 2×2×2 k-mesh) on 16 vCPUs (AMD EPYC), summing to 7.1 min.", "r²SCAN DFPT permittivity and Born charges with their ground state (12 atoms, 63 k-points, further k-points of its own for the field's response): 13 s on 16 vCPUs (AMD EPYC).", "phono3py and FourPhonon, phonon Boltzmann transport with three-phonon scattering and randomly sampled four-phonon processes, after a fit of force constants to given forces (12 atoms, 630 three-phonon q-points): 6.7 min on 16 vCPUs (AMD EPYC).", "Together these used 5.3 vCPU-hours."]}}